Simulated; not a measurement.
{"formula": "CaSnV2O8", "space_group": "C2/m", "property": "Seebeck coefficient against doping and temperature", "of": {"carriers": "holes"}, "method": {"name": "Boltzmann equation at a constant relaxation time, on r²SCAN's bands with spin–orbit coupling", "program": "The DFT code and BoltzTraP2 26.3.1", "known_error": "In our only tests with gaps over 1 eV in r²SCAN, on three oxides and TiCoSb, whose gaps reach 2.2 eV, it fell short of all 14 measured coefficients, typically by a third."}, "notes": ["BoltzTraP2 interpolated the bands from 328 k-points that symmetry leaves distinct, and misses further points near the edges by about 1 meV.", "Each mass is that of one parabolic band with as many holes and the same conductivity or Seebeck coefficient.", "The values without an axis are for grains of all orientations side by side. In so low a symmetry the axes are the conductivity's principal ones, which are found anew at each doping and temperature.", "While one sign of carrier conducts, the coefficient depends on how the relaxation time changes with energy, and not on its length. The second set of values has scattering in proportion to the density of states, which in doped crystals missed measurements by more, nearly always falling short, and sometimes had the wrong sign.", "Doping only moves the Fermi level in the static crystal's bands, which is crude at 10²¹ per cm³. Phonon drag and polarons are left out, and whether the crystal can be so doped or so heated isn't calculated.", "The remaining notes are on the crystal's structure and ground state.", "In our tests on thirteen oxides of pentavalent V, the gap in r²SCAN was from 13% narrower than the measured one to 30% wider, and more often wider."], "caution": "Some of these results are doubtful; see the notes after them.", "structure": {"cell": {"a": 8.543, "b": 5.712, "c": 6.95, "beta": 90}, "sites": [["Ca", "2a", 0, 0, 0], ["Sn", "2c", 0, 0, 0.5], ["V", "4i", 0.3629, 0, 0.7299], ["O", "4i", 0.2358, 0, 0.5437], ["O", "4i", 0.2708, 0, 0.936], ["O", "8j", 0.0236, 0.2418, 0.2816]], "relaxed_in": "r²SCAN", "starting_structure": "a calculated one from the Open Quantum Materials Database"}, "values": {"net_doping_per_cm3": [1e+18, 1e+19, 1e+20, 1e+21], "seebeck_coefficient_microvolt_per_K": {"300 K": [616, 418, 228, 85], "600 K": [719, 521, 326, 151], "900 K": [776, 578, 381, 193]}, "seebeck_coefficient_with_scattering_by_density_of_states_microvolt_per_K": {"300 K": [553, 356, 169, 37], "600 K": [648, 450, 255, 86], "900 K": [706, 507, 311, 128]}, "seebeck_coefficient_by_axis_microvolt_per_K": {"best conducting": {"300 K": [621, 424, 234, 92], "600 K": [728, 530, 335, 159], "900 K": [783, 585, 388, 199]}, "second": {"300 K": [605, 408, 217, 71], "600 K": [698, 500, 304, 128], "900 K": [754, 556, 358, 172]}, "third": {"300 K": [608, 411, 220, 67], "600 K": [701, 502, 307, 131], "900 K": [766, 568, 372, 190]}}, "conductivity_over_relaxation_time_1e18_per_ohm_m_s": {"300 K": [0.013, 0.13, 1.3, 11], "600 K": [0.011, 0.11, 1.1, 9.8], "900 K": [0.0093, 0.093, 0.92, 8.4]}, "conductivity_over_relaxation_time_by_axis_1e18_per_ohm_m_s": {"best conducting": {"300 K": [0.026, 0.26, 2.5, 23], "600 K": [0.023, 0.23, 2.3, 21], "900 K": [0.02, 0.2, 2.0, 19]}, "second": {"300 K": [0.0093, 0.093, 0.89, 6.5], "600 K": [0.007, 0.069, 0.68, 5.5], "900 K": [0.0052, 0.052, 0.51, 4.4]}, "third": {"300 K": [0.0043, 0.043, 0.41, 3.1], "600 K": [0.0033, 0.033, 0.32, 2.6], "900 K": [0.0025, 0.025, 0.25, 2.1]}}, "fermi_level_below_the_valence_band_top_eV": {"300 K": [-0.12, -0.06, 0.01, 0.12], "600 K": [-0.3, -0.18, -0.06, 0.09], "900 K": [-0.51, -0.33, -0.15, 0.05]}, "conductivity_mass_in_electron_masses": {"300 K": [2.2, 2.2, 2.2, 2.6], "600 K": [2.5, 2.5, 2.6, 2.9], "900 K": [3.0, 3.0, 3.1, 3.4]}, "seebeck_mass_in_electron_masses": {"300 K": [2.6, 2.6, 2.6, 3.0], "600 K": [2.9, 2.9, 2.9, 3.1], "900 K": [3.0, 3.0, 3.0, 3.0]}, "highest_power_factor_over_relaxation_time_1e10_W_per_m_K2_s": {"300 K": 8.3, "600 K": 22, "900 K": 31}, "doping_at_that_power_factor_per_cm3": {"300 K": 4e+20, "600 K": 1e+21, "900 K": 1e+21}, "seebeck_coefficient_at_that_power_factor_microvolt_per_K": {"300 K": 127, "600 K": 151, "900 K": 193}, "gap_of_these_bands_eV": 3.48}, "ground_state": {"method": "r²SCAN", "program": "dft", "energy_above_hull_meV_per_atom": 2, "magnetic_order": "none"}, "notes_on_the_results": {"notes": ["The bands have a gap of 3.48 eV, against a gap of 3.48 eV without spin–orbit coupling.", "Within 0.3 eV of their top, the valence bands have maxima at the zone-boundary point k = (0, 0, 0.5) (one valley) and at Γ (one valley, 0.18 eV lower). Here k is in the reciprocal axes of the conventional cell. Valleys with a barrier of under 15 meV between them count as one.", "The highest power factor is sought among the dopings of 10¹⁷ to 10²¹ per cm³ that give the coefficient the carriers' own sign, and leave the Fermi level within 0.5 eV of the gap. At 600 and 900 K it is still rising at one of those limits."]}, "run_times": {"this_property": ["r²SCAN+SOC single point with band energies, 2 runs (12 atoms, 48 k-points): 20 s (bands at 72 k-points) and 66 s (bands at 296 k-points) on 16 vCPUs (Intel Xeon).", "BoltzTraP2, band interpolation and Boltzmann transport (12 atoms, 13 bands, 328 irreducible k-points): 5 s on 4 vCPUs (Intel Xeon).", "BoltzTraP2, band interpolation and search for valleys (12 atoms, 13 bands, 328 irreducible k-points): 2 s on 4 vCPUs (Intel Xeon).", "Together these used 23 vCPU-minutes."]}}